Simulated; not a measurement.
{"formula": "Bi2GeTe4", "space_group": "R-3m", "property": "lattice thermal conductivity", "of": {"temperature_K": 300}, "method": {"name": "the phonons' Boltzmann equation with three-phonon, four-phonon and isotope scattering, and wave-like tunnelling between branches, on forces from r²SCAN+rVV10", "program": "The DFT code, phono3py 4.13 and FourPhonon 1.3, with our own scripts for the force constants", "known_error": "In our tests near 300 K, some in PBEsol, crystals that were too anharmonic for this method or had imaginary modes came out at 0.3 to 4 times the measured value."}, "notes": ["The crystal is taken as perfectly ordered, and any mixing of its elements on one kind of site, as in a solid solution, would usually lower the conductivity, and greatly if their masses differ widely.", "Wavevectors q are in the reciprocal axes of the conventional cell.", "The vibrations are calculated without spin–orbit coupling, which can shift them with such heavy atoms.", "The remaining notes are on the crystal's structure and ground state.", "Without spin–orbit coupling, the gap in r²SCAN+rVV10 of a compound of Pb, Bi or Po can be far wider than the real one, as it is in PbTe and Bi₂Te₃.", "With spin–orbit coupling a gap in r²SCAN+rVV10 is usually too narrow, so it needn't be nearer the real one than the gap without."], "caution": "Some of these results are doubtful; see the notes after them.", "values": {"conductivity_W_per_m_K": null}, "structure": {"cell": {"a": 4.335, "c": 41.924}, "sites": [["Bi", "6c", 0, 0, 0.4225], ["Ge", "3a", 0, 0, 0], ["Te", "6c", 0, 0, 0.1308], ["Te", "6c", 0, 0, 0.294]], "relaxed_in": "r²SCAN+rVV10", "starting_structure": "a calculated one from the Materials Project"}, "ground_state": {"method": "r²SCAN+rVV10", "program": "dft", "energy_above_hull_meV_per_atom": 22, "magnetic_order": "none"}, "notes_on_the_results": {"notes": ["The conductivity isn't settled, since at 300 K the calculated widths of its phonons are on average 8.8% of their frequencies, and we trust this perturbation theory only up to 8%. The fitted force constants give no imaginary phonon.", "Much of the heat would pass by tunnelling between modes, which this method overestimates in a crystal of weakly bound layers, chains or molecules. The solution itself came to 0.68 W/(m K), as a mean over directions. That and the figures below may be far off, and count as no values. In our tests, crystals that were too anharmonic mostly came out at 0.4 to 0.9 times their measured conductivities, but CuI at 4 times. The force constants were fitted to the forces in 114 randomly displaced supercells, with Born charges found by perturbation theory with r²SCAN.", "By direction, the solution came to 0.82 W/(m K) in the plane of a and b, and 0.39 along c. The lowest isn't settled, since much of it is tunnelling between modes, which this method overestimates across weakly bound layers or chains.", "The heat capacity is 1.26 MJ/(m³ K). In displacements as large as classical thermal motion's, the cubic forces are 22% of the harmonic ones. The strongest bonds set that figure, which says little of a loosely held atom. Over all the modes, most of which carry little heat, the phonons' widths are on average 8.8% of their frequencies. Four-phonon collisions make 15% of the scattering of those that carry the heat.", "Half of the heat is carried by phonons below 26 cm⁻¹, and nine tenths below 102, in a spectrum that reaches 155. Half is carried by free paths of over 5.5 nm, in modes that hold 1.6% of the heat capacity. Half is carried by phonons that are faster than 1.3 km/s, and half by those that live longer than 4.6 ps. These medians follow whichever modes still carry the heat, so more scattering can raise them.", "By frequency, in steps of 20 cm⁻¹ from zero, the shares of the heat are 30, 32, 16, 5, 6 and 6%, with 5% above 120. By branch, counted from the lowest at each wavevector, the first 6 carry 12, 26, 23, 6, 6 and 5%, and the other 15 together 22%.", "These are the 8 modes with the largest shares of the heat on this mesh of 1,521 wavevectors, each with its number of equivalent wavevectors, its frequency, speed and lifetime, and their joint share: branch 3 at q = (0, 0, 1/3), ×2, 6 cm⁻¹, 2.2 km/s, 240 ps, 3.9%; branch 2 at q = (1/13, 0, 0), ×6, 12 cm⁻¹, 1.9 km/s, 28 ps, 3.6%; branch 2 at q = (1/13, 0, 1/3), ×6, 11 cm⁻¹, 1.6 km/s, 43 ps, 3.5%; branch 3 at q = (1/13, 0, 0), ×6, 21 cm⁻¹, 2.8 km/s, 10 ps, 2.8%; branch 3 at q = (0, 1/13, 1/3), ×6, 20 cm⁻¹, 2.7 km/s, 13 ps, 2.8%; branch 2 at q = (1/13, 0, 2/3), ×6, 11 cm⁻¹, 1.2 km/s, 58 ps, 2.0%; branch 2 at q = (0, 1/13, 1/3), ×6, 14 cm⁻¹, 1.8 km/s, 18 ps, 1.9%; branch 3 at q = (1/13, 0, 1/3), ×6, 22 cm⁻¹, 2.3 km/s, 11 ps, 1.8%. The modes nearest Γ also stand for the longer waves that the mesh misses, so their shares, and those of the lowest frequencies, depend on the mesh.", "It would be 14% higher without four-phonon scattering, the same with one isotope of each element, and 1% lower by relaxation times, which treat every collision as resisting the flow. Tunnelling between modes gives 33% of it, or 0.22 W/(m K), which is left out of the shares of the heat above. Tunnelling isn't calculated again for any figure in grains, with one isotope or without four-phonon scattering. Our own correction for the longest sound waves, which phono3py's mesh samples poorly, gives 4% of the conductivity. In grains of 100 nm, whose walls scatter every phonon, it is 0.60 W/(m K), or 88% as much.", "At 300 K its phonons are strongly damped. Heat then also shifts their frequencies, which is left out, and can change the value by a third or more.", "A separate calculation of its harmonic spectrum, by frozen waves, found no imaginary mode at its own wavevectors."]}, "run_times": {"this_property": ["Drawing of randomly displaced supercells: 1 s on 4 vCPUs (AMD EPYC).", "r²SCAN+rVV10 single point, 118 runs: from 15 s (21 atoms, 24 k-points) to 82 s (35 atoms, 24 k-points) on 16 vCPUs (AMD EPYC), summing to 84 min.", "r²SCAN DFPT permittivity and Born charges with their ground state (7 atoms, 98 k-points, 864-point k-mesh for the field's response in a reduced basis): 6.4 min on 16 vCPUs (AMD EPYC).", "phono3py and FourPhonon, phonon Boltzmann transport with three-phonon scattering and randomly sampled four-phonon processes, after a fit of force constants to given forces (7 atoms, 1,521 three-phonon q-points): 5.2 min on 16 vCPUs (AMD EPYC).", "Together these used 26 vCPU-hours."]}}